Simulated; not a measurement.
{"film": "amorphous In–Ga oxide (In:Ga = 2:1)", "defect": "an oxygen vacancy", "method": "Plane-wave PAW DFT in VASP 6.6.1, with the potentials In_d, Ga_d_GW, Zn, O and H, at 450 eV, in a periodic amorphous cell of about 72 metal atoms, made self-consistent at the one k-point (¼, ¼, ¼). Each run begins with a rough one in PBEsol, which in a charged cell gives a BRMIX warning, as it starts from neutral atoms. Every run is a single point at a structure that r²SCAN relaxed in our DFT code, in a cell that a learned potential had quenched. A defect's structure is a minimum from a search about one site. It needn't be the lowest there, nor its charge the stable one. The cell has one defect for about 100 O, and a uniform background cancels any charge. Its O are matched to the perfect film's by the least movement, which also names any vacant site, and a distance from the defect is from the nearest of that site and its H. r²SCAN and LAK are meta-GGAs, and HSE06 is a screened hybrid. A shift is a core electron's binding energy, as XPS sees it, less its element's mean in the perfect cell. An initial-state shift has no hole, and is that of the depth of r²SCAN's 1s level, for the metals too. A shift with the hole comes from the cost in total energy of taking an electron from one atom's O 1s, In 3d, Ga 2p or Zn 2p shell and out of the cell, while the valence electrons relax, without spin, and the atoms and the other core electrons are held. That cost less the 1s level's depth is set against its mean over eight O, or two atoms of that metal, drawn at random from the perfect cell, and the difference is added to the initial-state shift. A defect's cell is aligned with the perfect one on the levels of the half of the atoms that lie furthest from the defect. The atoms described are any hydroxyl's O, the nearest metal to any H on metal and, where electrons are trapped, the nearby metal or pair of metals whose spheres gain most s electrons in r²SCAN. Beside an H, those must also match the metals that hold the electrons in our DFT code. If that leaves no O or no metal, the most changed one is added, which is that within 4 Å whose 1s level the defect moves most, up or down. In, Ga and Zn count as bonded to O within 2.65, 2.35 and 2.5 Å, and to H within 2.45, 2.2 and 2.25, and H to O within 1.3.", "film's_making": "The film is modelled by 8 cubic, periodic and stoichiometric cells of 180 atoms, with no surface and no hydrogen of their own. A learned potential cooled each from a melt, at 10 K/ps from 1,900 to 700 K, at no pressure. r²SCAN relaxed the cells to zero pressure, though a cube keeps a shear stress of about 1 GPa, and aged them: it put a vacancy (neutral, and +2) or a proton at each O, or a hydride beside each metal atom, relaxed, undid that and relaxed again, and kept any form that was over 0.04 eV lower with no O–O or metal–metal bond. A wider search can still find lower ones. A sputtered or ALD film isn't made so, and its structure may differ.", "known_errors": "An initial-state shift can have the wrong sign beside a defect: in our first 450 or so defects, r²SCAN's hole added 0.4 to 1.0 eV at a hydroxyl, and took 0.3 to 1.0 eV from a metal with trapped electrons, 0.2 ± 0.1 from a hydride's metal and 0.1 ± 0.2 from an O beside a vacancy. Beside a charged defect that was alone, with no free carriers, the shifts would be roughly 0.2 eV higher for each positive charge and lower for each negative one, which can be 100% of them, and that isn't added. The few drawn atoms leave the zero of the shifts with a hole unsure by about 0.04 eV, or 8% of a shift of 0.5 eV. In five defects' cells, a cutoff of 600 eV or four k-points moved r²SCAN's shifts by at most 0.01 eV, or 2% of their mean size. Between gases, such shifts were within about 5% of those of PySCF with all electrons, though each metal had only two or three gases. No larger cell was tried, and no second code has repeated a film.", "lab_check": "Against hydroxyls' measured O 1s shifts in eight crystalline hydroxides and oxyhydroxides, r²SCAN's were 14% (0.16 eV) off on average, mostly too small, which passes our bar of 25%. LAK's and HSE06's were 12% off. In amorphous InGaZnO₄, ZnGa₂O₄ and ZnAl₂O₄, seven separations of O 1s from a metal's line, less the same in that metal's own oxide, were 92% (0.23 eV) off in r²SCAN, which misses that bar, though the sources themselves scatter by 0.1 to 0.3 eV. The shifts of metal–metal bonds in GaSe and InSe had the right sign and were 33% too small, but are too few for a test. No shift at a vacancy or a hydride was checked.", "series": "XPS shifts: oxygen vacancies in amorphous In–Ga oxide (In:Ga = 2:1)", "cell": {"name": "cell 2, site 149", "atoms_with_no_defect": "In48 Ga24 O108", "side_Å": 13.15, "film's_density_g/cm³": 6.44}, "charge": "0", "metals_about_the_vacant_site_in_the_perfect_film": "In4", "atoms_within_4_Å_of_the_defect_or_described_below,_by_their_numbers_in_this_cell,_xyz_in_Å": "the vacant site: 0.00 0.00 0.00; In 5: 1.40 1.23 0.13; In 20: -1.09 0.94 -1.56; In 34: -0.98 -1.16 1.55; O 161: -1.75 -1.75 -0.29; O 164: 0.10 -0.66 -2.47; In 32: 0.24 -2.39 -1.10; O 107: 0.66 -2.41 0.98; O 90: 2.48 0.24 -1.65; O 96: -2.74 1.29 -0.33; O 125: 0.54 -0.31 3.01; O 149: 3.01 -0.18 1.00; O 108: 0.82 2.55 1.77; O 167: 0.15 2.98 -1.19; O 145: -2.15 0.33 2.46; In 21: 2.15 -1.67 2.35; In 44: -0.76 1.76 3.20; O 80: -2.64 -0.35 -2.65; Ga 50: 1.77 -0.19 -3.41; O 73: 2.49 -2.78 -1.03", "about_this_form": ["In r²SCAN this form's highest filled level lies over the conduction edge or within 0.3 eV of it, so in a larger cell the band may take its electrons."], "atoms": [{"line": "O 1s of atom 161", "is": "the most changed O within 4 Å", "neighbours_(and_how_many_O_each_metal_has)": "In at 2.08 Å (5 O), In at 2.10 Å (6 O), In at 2.24 Å (6 O)", "from_the_defect_Å": 2.49, "in_the_perfect_film": "In at 2.08 Å (6 O), In at 2.11 Å (6 O), In at 2.26 Å (7 O)", "moved_from_there_Å": 0.33, "initial-state_shift_in_r²SCAN_eV": 0.09, "of_which_the_change_from_the_perfect_film_eV": 0.34, "shift_with_the_hole_eV": {"r²SCAN": -0.25, "LAK": -0.26, "HSE06": -0.28}}, {"line": "In 3d of atom 5", "is": "a metal with a share of the trapped electrons", "neighbours": "O at 2.19, 2.30, 2.31, 2.38 and 2.53 Å; nearest metal In at 3.03 Å", "from_the_defect_Å": 1.86, "in_the_perfect_film": "O at 2.08, 2.12, 2.24, 2.25, 2.25 and 2.35 Å; nearest metal In at 3.24 Å", "moved_from_there_Å": 0.21, "s_electrons_gained_in_r²SCAN": 0.16, "initial-state_shift_in_r²SCAN_eV": 0.5, "of_which_the_change_from_the_perfect_film_eV": 0.44, "shift_with_the_hole_eV": {"r²SCAN": -0.42, "LAK": -0.4, "HSE06": -0.53}}, {"line": "In 3d of atom 20", "is": "a metal with a share of the trapped electrons", "neighbours": "O at 2.08, 2.13, 2.19, 2.29 and 2.42 Å; nearest metal In at 3.03 Å", "from_the_defect_Å": 2.13, "in_the_perfect_film": "O at 2.10, 2.11, 2.15, 2.18, 2.26 and 2.39 Å; nearest metal In at 3.24 Å", "moved_from_there_Å": 0.06, "s_electrons_gained_in_r²SCAN": 0.06, "initial-state_shift_in_r²SCAN_eV": 0.22, "of_which_the_change_from_the_perfect_film_eV": 0.45, "shift_with_the_hole_eV": {"r²SCAN": -0.43, "LAK": -0.48, "HSE06": -0.51}}], "other_atoms_within_4_Å": {"columns": "the atom (and its neighbours), its distance from the defect in Å, its initial-state shift in r²SCAN, and the change in that from the perfect film, in eV", "rows": ["In 34 (5 O, was 6 O) 2.17 0.23 0.44", "O 164 (In3Ga) 2.56 0.33 0.34", "In 32 (6 O, was 7 O) 2.64 0.17 -0.04", "O 107 (In3Ga) 2.69 0.02 0.21", "O 90 (In3Ga) 2.99 0.09 -0.01", "O 96 (In3) 3.04 -0.66 0.16", "O 125 (In4Ga) 3.07 0.03 0.06", "O 149 (In4) 3.18 0.47 -0.04", "O 108 (In4) 3.21 -0.16 0.06", "O 167 (In5) 3.21 -0.04 -0.03", "O 145 (In3Ga) 3.28 0.09 0.09", "In 21 (6 O) 3.59 -0.34 -0.06", "In 44 (6 O) 3.73 0.06 0.03", "O 80 (In3Ga) 3.76 -0.03 -0.10", "Ga 50 (5 O) 3.84 -0.16 0.04", "O 73 (In3Ga) 3.87 0.61 0.04"]}, "initial-state_shifts_in_r²SCAN_of_the_cell's_107_O": {"mean_change_from_the_perfect_film_of_the_12_within_4_Å_eV": 0.09, "greatest_eV": {"here": 0.78, "at_the_same_sites_in_the_perfect_film": 0.73}, "number_over_+0.8_eV": {"here": 0, "at_the_same_sites_in_the_perfect_film": 0}}, "mean_seconds_for_one_hole_on_16_vCPUs,_with_the_last_two_starting_from_r²SCAN's_orbitals": {"the start in PBEsol": 250, "r²SCAN": 417, "LAK": 543, "HSE06": 2240}, "run_times": ["r²SCAN ground state, with core levels and field gradients, in VASP, 2 runs (179 to 180 atoms): 774 to 943 s each on 16 vCPUs (AMD EPYC).", "single points with a core hole in r²SCAN, then LAK, then HSE06, in VASP, 3 runs (179 atoms): 3,349 to 3,521 s each on 16 vCPUs (AMD EPYC, Intel Xeon).", "LAK ground state, with core levels and field gradients, in VASP (179 atoms): 783 s on 16 vCPUs (Intel Xeon).", "HSE06 ground state, with core levels and field gradients, in VASP (179 atoms): 2,843 s on 16 vCPUs (Intel Xeon)."]}